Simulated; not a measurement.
{"formula": "NaI", "space_group": "Fm-3m", "property": "a first look at the mean thermal expansion and, from orthorhombic up, each axis's", "method": {"name": "quasi-harmonic phonons in a learned potential, starting from the crystal as relaxed in r²SCAN+rVV10", "program": "the learned potential PET-OMAD", "settings": {"potential": "PET-OMAD"}, "run_in": "PET-OMAD", "by_quantity": ["bulk modulus: PET-OMAD, Reuss's bound at 300 K, on a structure that the potential relaxed and DFT didn't", "Grüneisen parameter, linear thermal expansion: PET-OMAD, quasi-harmonic to first order, on a structure that the potential relaxed and DFT didn't, at 300 K", "heat capacity: PET-OMAD, quasi-harmonic to first order, at constant pressure, on a structure that the potential relaxed and DFT didn't, at 300 K"], "in_general": "The potential, not DFT, relaxes the crystal, whose phonons are calculated with it pulled and pushed. Grüneisen's relation gives the expansion, at the volume of 0 K. A potential's phonons can change erratically with strain. Which axis expands most is often wrong. The potential gives the forces and stresses. Our own scripts relax the crystal and take its compliance and force constants by finite differences, phonopy interpolates those, and the scripts sum over the modes.", "caveats": ["This first-order formula was chosen here over the full quasi-harmonic one because it matched measured expansions better, and this crystal may have been among those compared."]}, "structure": {"cell": {"a": 6.397}, "sites": [["Na", "4a", 0, 0, 0], ["I", "4b", 0.5, 0.5, 0.5]], "relaxed_in": "r²SCAN+rVV10", "starting_structure": "a measured one from the Crystallography Open Database"}, "values": {"mean_linear_thermal_expansion_at_300_K_by_a_learned_potential_in_10⁻⁶/K": 46.5, "mean_linear_thermal_expansion_from_300_to_1000_K_by_a_learned_potential_in_10⁻⁶/K": null, "mean_Grüneisen_parameter_at_300_K_by_a_learned_potential": 1.75, "thermal_pressure_coefficient_at_300_K_by_a_learned_potential_in_MPa/K": 2.14, "Reuss_bulk_modulus_at_300_K_by_a_learned_potential_in_GPa": "13.3 (and 15.9 at 0 K without vibrations)", "heat_capacity_at_constant_pressure_at_300_K_by_a_learned_potential_in_J/(K·mol_of_atoms)": 26.3, "thermal_expansion_along_a_at_300_K_by_a_learned_potential_in_10⁻⁶/K": 46.5, "thermal_expansion_along_b_at_300_K_by_a_learned_potential_in_10⁻⁶/K": 46.5, "thermal_expansion_along_c_at_300_K_by_a_learned_potential_in_10⁻⁶/K": 46.5}, "notes_on_the_results": {"notes": ["Thermal expansion, quasi-harmonic to first order, in the learned potential PET-OMAD, which learned PBEsol. The potential itself relaxed the crystal, to 32.78 Å³ per atom, and every value here is for that structure, which DFT didn't relax. The phonons are on a dense mesh, with the crystal pulled and pushed a little. It leaves out electrons, spins, defects, melting and other changes of phase, and any anharmonicity beyond the modes' shift with strain.", "At 300 K the mean linear coefficient is 46.5 × 10⁻⁶/K. The mean coefficient is 39.8 at 100 K, 45.3 at 200 K and 46.9 at 400 K. By 500 K its mean length has changed by over 1.7%, beyond which this first-order theory isn't trusted. At face value, and if the crystal stays solid, it gives an average of 47.2 from 300 to 1000 K, which isn't counted as a result. The modes and the stiffness are kept as at 0 K, so a real crystal's coefficient usually rises further when hot.", "At 300 K the coefficient is the mean Grüneisen parameter, 1.75, times the heat capacity, 1.22 J/(K cm³), over three times the bulk modulus, 15.3 GPa by Reuss's bound, all at the volume that zero-point motion gives at 0 K. The first two multiply to the thermal pressure coefficient, by which the pressure rises at fixed volume: 2.14 MPa/K.", "The lower half of the modes, at 49 cm⁻¹ on average and with 92% of their kinetic energy on I, have a Grüneisen parameter of 1.22, and add 16.5 × 10⁻⁶/K to the mean coefficient. For the upper half (125 cm⁻¹, 92% on Na) those are 2.29 and 30.0.", "Zero-point motion changes the static crystal's volume by +0.98%, and warming to 300 K by a further +3.42%. That takes the bulk modulus from the static crystal's 15.9 GPa to 13.3. The heat capacity at 300 K is 24.5 J/(K·mol of atoms) at constant volume, and 26.3 at constant pressure."]}, "run_times": {"this_calculation": ["The learned potential PET-OMAD, relaxation (2 atoms): 10 s on 4 vCPUs (AMD EPYC).", "The learned potential PET-OMAD, relaxation, and quasi-harmonic phonons in supercells (2-atom unit cell): 36 s on 4 vCPUs (AMD EPYC).", "Together these used 3.1 vCPU-minutes."]}}